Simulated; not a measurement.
{"formula": "TmCu2In", "space_group": "Fm-3m", "property": "plasma frequency and Fermi velocity", "method": {"name": "r²SCAN", "program": "Our DFT code and BoltzTraP2 26.3.1", "known_error": "In our tests on 28 metals, its plasma frequencies missed the measured ones by 13% in the median and were mostly too high, most of all in the magnets Fe and FeSn, at 1.7 and 2.6 times the measured."}, "notes": ["BoltzTraP2 interpolated the bands from 256 irreducible k-points. The sums over the Fermi surface are at 300 K, without spin–orbit coupling. The plasma frequency is Drude's, unscreened. All electrons are taken to have one mean free path λ, which isn't calculated. Correlations that make electrons heavier are left out.", "The remaining notes are on the crystal's structure and ground state.", "Tm is calculated as trivalent, with its 4f electrons held in the core, so their moment and levels are left out. Its PAW file is pslibrary's, regenerated with an added f projector that was set by agreement with VASP."], "values": {"plasma_frequency_eV": 5.3, "rms_fermi_velocity_1e5_m_per_s": 7.47, "resistivity_times_mean_free_path_1e-16_ohm_m2": 13.9}, "structure": {"cell": {"a": 6.514}, "sites": [["Tm", "4a", 0, 0, 0], ["Cu", "8c", 0.25, 0.25, 0.25], ["In", "4b", 0.5, 0.5, 0.5]], "relaxed_in": "r²SCAN", "starting_structure": "a measured one from the Crystallography Open Database"}, "ground_state": {"method": "r²SCAN", "program": "our DFT code", "energy_above_hull_meV_per_atom": 33, "magnetic_order_without_4f_moments": "none"}, "notes_on_the_results": {"notes": ["On their own k-mesh, these sums have 0.33 states per eV and atom at the Fermi level."]}, "run_times": {"this_property": ["Our DFT code, r²SCAN single point with band energies, 5 runs (4 atoms, 9×9×9 k-mesh): from 8 s (bands at 45 k-points) to 15 s (bands at 320 k-points) on 4 vCPUs (AMD EPYC), summing to 59 s.", "BoltzTraP2, band interpolation and Boltzmann transport, 3 runs (4 atoms, 4 bands): from 10 s (256 irreducible k-points) to 13 s (45 irreducible k-points) on 4 vCPUs (AMD EPYC), summing to 35 s.", "Together these used 6.3 vCPU-minutes."]}}